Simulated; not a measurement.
{"formula": "La2O2(SeO4)", "space_group": "C2/c", "property": "relaxed structure and formation energy", "method": {"name": "r²SCAN", "program": "dft", "known_error": "On oxides and halides in our tests, it missed measured formation enthalpies by 0.07 eV per atom and volumes by 1% on average. Its competing phases and elements may have used any of our builds. Put on one zero, their energies agreed within 0.13 meV per atom in nine of ten, but about one magnetic run in fifty ended in another state."}, "notes": ["A learned potential took the relaxation's first steps, and DFT finished it. No distortion of lower symmetry was looked for, except any that an order of spins or orbitals brings, so the crystal may be unstable against one.", "The hull is built from a list of measured and predicted phases of these elements, in the same method. Most of those were relaxed by a learned potential and then loosely by DFT, which in a few left the potential's cell as it was.", "A label such as O1 counts that element's sites, in the structure's order.", "The formation energy is relative to double hcp La, trigonal Se and O₂ molecules.", "Our list of phases has no other structure of this formula, so none was compared.", "The gap in r²SCAN is typically 20 to 30% too narrow, by our tests."], "values": {"formation_energy_eV_per_atom": -2.577, "energy_above_hull_meV_per_atom": 0, "cohesive_energy_eV_per_atom": 5.63, "band_gap_eV": 4.11, "gap_is_direct": false, "least_direct_gap_eV": 4.27, "density_g_per_cm3": 5.81, "volume_Å3_per_atom": 14.39, "magnetic_order": "none", "dimensions_of_bonding": 3, "is_polar": false, "nearest_neighbours_Å": {"Se–O": 1.64, "La–O": 2.38}, "neighbours": {"La": "8 O at 2.38 to 2.79 Å [1 more O at 3.28 Å]", "Se": "4 O (2 at 1.64 and 2 at 1.65 Å) [SeO₄ tetrahedron, angles 107 to 113°]", "O1": "1 Se at 1.65 Å and 2 La at 2.70 and 2.71 Å", "O2": "1 Se at 1.64 Å and 2 La at 2.77 and 2.79 Å", "O3": "4 La at 2.38 to 2.48 Å"}, "shortest_distances_of_other_pairs_Å": {"La–La": 3.73}, "lowest_mixture_of_other_formulas": [{"formula": "La2(SeO4)3", "space_group": "C2/c", "share_of_atoms": 0.378, "formation_energy_eV_per_atom": -1.741, "structure_is_by_analogy": true}, {"formula": "La2O2(SeO3)", "space_group": "Cmc2_1", "share_of_atoms": 0.356, "formation_energy_eV_per_atom": -2.755, "structure_is_from": "our own calculations"}, {"formula": "La2O2(O2)", "space_group": "C2/m", "share_of_atoms": 0.267, "formation_energy_eV_per_atom": -3.141, "structure_is_by_analogy": true}], "energy_above_that_mixture_meV_per_atom": -102}, "structure": {"cell": {"a": 14.557, "b": 4.386, "c": 8.491, "beta": 107.18}, "sites": [["La", "8f", 0.1708, 0.0065, 0.0853], ["Se", "4e", 0, 0.4542, 0.25], ["O", "8f", 0.001, 0.2301, 0.4067], ["O", "8f", 0.0985, 0.3397, 0.7982], ["O", "8f", 0.2463, 0.4811, 0.6232]], "relaxed_in": "r²SCAN", "before_relaxation": {"source": "a calculated one from the Open Quantum Materials Database", "space_group": "C2/c", "cell": {"a": 14.489, "b": 4.337, "c": 8.425, "beta": 107.07}, "sites": [["La", "8f", 0.1707, 0.0075, 0.0854], ["Se", "4e", 0, 0.4565, 0.25], ["O", "8f", 0.0009, 0.2266, 0.41], ["O", "8f", 0.101, 0.3351, 0.7995], ["O", "8f", 0.246, 0.4808, 0.6231]]}}, "notes_on_the_results": {"notes": ["Through its 8 O, La shares edges with 7 La, and corners with 2 La and 4 Se. Through its 4 O, Se shares corners with 8 La.", "The relaxed crystal is itself among the listed phases, one built by analogy with a form of La₂SO₆.", "No moments survive from a start with parallel spins.", "The band gap is indirect, from a point near k = (0.69, 0.29, −0.4) to Γ. The least direct gap lies at Γ. Here k is in the reciprocal axes of the conventional cell."]}, "run_times": {"relaxation_and_ground_state": ["The learned potential PET-MAD, first guess at the structure, which DFT may not use (18 atoms): 15 s on 4 vCPUs (AMD EPYC).", "r²SCAN single point (18 atoms, 36 k-points, spin-polarised): 14 s on 4 vCPUs (AMD EPYC).", "r²SCAN single point (18 atoms, 144 k-points): 7 s on 16 vCPUs (AMD EPYC).", "r²SCAN relaxation (18 atoms, 36 k-points, 7 steps): 10 s on 16 vCPUs (AMD EPYC).", "r²SCAN single point with band energies (18 atoms, 36 k-points, bands at 99 k-points): 11 s on 16 vCPUs (AMD EPYC).", "r²SCAN single point with band energies (18 atoms, 36 k-points, bands at 35 k-points): 17 s on 4 vCPUs (AMD EPYC).", "Together these used 11 vCPU-minutes."]}}